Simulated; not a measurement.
{"formula": "Rb2Cu2PdBr6", "space_group": "C2/m", "property": "refractive index and optical absorption", "method": {"name": "r²SCAN+rVV10 by independent particles, moved to HSE06's gap, without excitons, local fields, phonons or spin–orbit coupling", "program": "dft", "known_error": "In our tests on 54 crystals with direct gaps over 1.2 eV, it missed the refractive index measured below the gap by 3% on average, while Abbe numbers were about a quarter too high, and absorption near the edge was often only half the measured."}, "notes": ["The onsets share the error of HSE06's gap. In our tests on nine compounds of Pd, Pt or Ir without moments, none an oxide, fluoride or chloride, HSE06 missed the measured gap by 0.3 eV on average, either way.", "Coordinates of k are in the reciprocal axes of the conventional cell.", "The remaining notes are on the crystal's structure and ground state.", "r²SCAN binds monovalent Cu in halides too weakly against divalent Cu and the metal, by 0.3 to 0.5 eV for each Cu atom in our tests against measurement. So it makes the real CuCl, CuBr and CuI unstable, and halides with less Cu too stable.", "r²SCAN+rVV10 puts Cu's and Ag's filled d levels too high, so such a compound's gap is typically 1 to 2 eV too narrow, and can close."], "caution": "Some of these results are doubtful; see the notes after them.", "structure": {"cell": {"a": 14.346, "b": 7.2, "c": 6.079, "beta": 97.58}, "sites": [["Rb", "4i", 0.1993, 0, 0.7225], ["Cu", "4i", 0.4776, 0, 0.2737], ["Pd", "2a", 0, 0, 0], ["Br", "4i", 0.3144, 0, 0.2509], ["Br", "8j", 0.0758, 0.2375, 0.254]], "relaxed_in": "r²SCAN+rVV10", "starting_structure": "a calculated one from the Alexandria database"}, "values": {"refractive_index_at_long_wavelengths": 2.16, "electronic_permittivity": 4.7, "refractive_index_at_589_nm": 3.02, "refractive_index_at_589_nm_by_polarisation": {"at 8° from a": 1.99, "nearly perpendicular to the ab plane": 3.04, "along b": 4.04}, "birefringence_at_long_wavelengths": 0.509, "birefringence_at_589_nm": 2.054, "abbe_number": null, "onset_of_direct_absorption_at_1_per_μm_eV": 1.84, "onset_above_band_gap_eV": 0.18, "onset_of_direct_absorption_at_10_per_μm_eV": 2.04, "direct_absorption_at_589_nm_per_μm": 21, "efficiency_of_an_ideal_solar_cell_0.5_μm_thick_by_direct_absorption_percent": 23.0}, "ground_state": {"method": "r²SCAN+rVV10", "program": "dft", "energy_above_hull_meV_per_atom": 16, "magnetic_order": "none"}, "notes_on_the_results": {"notes": ["Every transition is moved up by 1.02 eV, which makes the least direct gap 1.81 eV, as in HSE06. The band gap in HSE06 is 1.66 eV, and without phonons nothing is absorbed between the two.", "The transition across r²SCAN+rVV10's least direct gap, at the zone-boundary point k = (0.5, 0.5, −0.5), is forbidden or nearly so: its Kane energy 2|p|²/m is under 0.01 eV. No transition at that point up to 3.0 eV higher has a mean Kane energy of 1 eV.", "Some polarisation reaches 1 per μm at 1.83 eV, and at 1.95 eV all of them do, a spread of 0.12 eV. The first polarisation lies at 13° from c and the last nearly perpendicular to the bc plane, 81° apart.", "Up to 9 eV, the mean ε₂, smoothed by 0.1 eV, has peaks of 5.9 at 2.2 eV, 0.75 at 3.6 eV, 3.2 at 4.1 eV and 3.2 at 6.0 eV.", "Light of 589 nm lies above the direct gap, so the index there is the real part of a complex one, which we haven't tested and which can change fast with the wavelength. The mean index doesn't rise from 656 nm to 486, where it is 2.71 and 1.90, so it has no Abbe number.", "The mean indices, the absorption, its onsets and the efficiency are from n and k averaged over the three principal polarisations, whose permittivities are the eigenvalues of the complex tensor. The electronic permittivity is the mean of those eigenvalues in the static limit, and so needn't be the mean index squared. At 589 nm the three polarisations have indices of 1.99, 3.04 and 4.04, and coefficients 4πk/λ of 3.5, 15 and 44 per μm. The onsets that are given for single polarisations are for linear ones, which needn't be these. Where the polarisations differ much, a real film or powder can be far from their mean, depending on its grains' size and orientation.", "Sunlight (AM1.5G) offers 23.8 mA/cm² above the band gap of 1.66 eV, of which a film 500 nm thick on a mirror, with no reflection at its front, absorbs 18.4 by direct transitions. With only the radiative loss of a perfect absorber with that gap, a film's efficiency would be 23.0%. That is as uncertain as the absorption near the edge.", "The shift exceeds the gap that it corrects, so the strength of the absorption near the edge is uncertain."]}, "run_times": {"this_property": ["HSE06 single point with band energies (11 atoms, 48 k-points, bands at 4 k-points): 49 s on 16 vCPUs (Intel Xeon).", "r²SCAN+rVV10 single point with independent-particle optics (11 atoms, 120 k-points, 60-point k-mesh for the optics, 119 bands, k·p interpolation between the k-points): 34 s on 16 vCPUs (Intel Xeon).", "r²SCAN+rVV10 single point with independent-particle optics (11 atoms, 120 k-points, 1 k-point for the optics, 23 empty bands): 21 s on 16 vCPUs (Intel Xeon).", "Together these used 28 vCPU-minutes."]}}